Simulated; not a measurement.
{"formula": "Cu2HgSnTeS3", "space_group": "Cm", "property": "optical response and colour of a metal", "method": {"name": "r²SCAN", "program": "dft", "known_error": "In our tests on 21 metals, its reflectance near 633 nm missed the measured one by 4 percentage points in the median, but by 19 to 28 in copper, TiN and AuAl₂, and in an earlier test by 38 in VN."}, "notes": ["The spectrum is that of independent particles, without local fields or spin–orbit coupling. The free electrons' damping isn't calculated, but taken as 0.1 eV. The transitions between bands are smeared by 0.1 eV, and their lifetimes, which would smooth peaks and dips, are left out.", "A reflectance is a flat surface's at normal incidence, and the colour is that of its mirror reflection in daylight. They and ε are means over polarisations. The film is free-standing and has that mean ε, and the sunlight is AM1.5G. The sphere is far smaller than the wavelength, and a value for a range is a mean over photon energy. The dip is the lowest clear local minimum from 390 to 750 nm, and its place is only rough.", "r²SCAN puts the filled d bands of Cu too high, so any transitions from them begin too low, in a true metal by some tenths of an eV.", "The remaining notes are on the crystal's structure and ground state.", "r²SCAN puts Cu's and Ag's filled d levels too high, so such a compound's gap is typically 0.6 to 1.1 eV too narrow, and can close."], "caution": "Some of these results are doubtful; see the notes after them.", "structure": {"cell": {"a": 8.133, "b": 8.127, "c": 6.918, "beta": 125.11}, "sites": [["Cu", "4b", 0, 0.2234, 0], ["Hg", "2a", 0.4889, 0, 0.4655], ["Sn", "2a", 0.9668, 0, 0.4674], ["Te", "2a", 0.3774, 0, 0.7744], ["S", "2a", 0.8794, 0, 0.7538], ["S", "4b", 0.3453, 0.2612, 0.1969]], "relaxed_in": "r²SCAN", "starting_structure": "a calculated one from the Open Quantum Materials Database"}, "values": {"unscreened_plasma_energy_of_free_electrons_eV": null, "polarisation_of_plasmon_and_onset": "none, as they are those of the mean ε", "lowest_plasmon_eV": null, "interband_onset_eV": null, "reflectance_percent": {"450 nm": 27, "550 nm": 29, "633 nm": 30, "650 nm": 30}, "permittivity_at_633_nm": {"ε1": 7.5, "ε2": 6.1}, "dip_in_reflectance": {"wavelength_nm": 430, "reflectance_percent": 27}, "interband_ε2": {"0.5 eV": 3.8, "0.75 eV": 4.0, "1 eV": 4.5, "1.25 eV": 5.4, "1.5 eV": 7.4, "2 eV": 5.9, "3 eV": 5.1, "5 eV": 8.0}, "colour_CIELAB": {"L*": 61, "a*": -1, "b*": 2, "C*": 2}, "sunlight_absorbed_by_an_opaque_piece_percent": 69, "daylight_through_a_10_nm_film_percent": 53, "width_of_hyperbolic_range_eV": 0.0, "absorption_of_a_small_sphere_in_water_um2_per_um3": {"400 to 700 nm": 9.8, "700 to 1350 nm": 3.7}, "mean_interband_ε2_from_800_to_2500_nm": 4.9}, "ground_state": {"method": "r²SCAN", "program": "dft", "energy_above_hull_meV_per_atom": 70, "magnetic_order": "none"}, "notes_on_the_results": {"notes": ["In this method it is a semimetal, whose few free carriers depend on how the Fermi level is smeared. Their plasma energy comes out about 0.2 eV, which is too rough to count as a value, and the plasmon gets none either.", "Up to 8 eV, the mean ε₂ of the transitions between bands has local peaks of 8.0 at 1.6 eV, 9.0 at 4.0 eV and 8.0 at 5.2 eV. It is already over 1 at 0.3 eV, the lowest energy that is looked at, so no onset is given.", "At 633 nm, depending on the polarisation, the reflectance runs from 27 to 32%, a contrast of 5 points.", "The absorption of a small sphere of it in water has no strong, clear peak between 0.5 and 5 eV, but rises to 37 μm² per μm³ by 5 eV. The sphere's plasmon needs ε₁ near −3.5 and a small ε₂.", "From 6.69 eV to 7.32 eV, ε₁ is negative for one polarisation and positive for another, and that is the widest of several such stretches. But to count as hyperbolic it has to be larger in size than ε₂ in both, and no such range is 0.05 eV wide. Within that stretch it comes nearest at 7.05 eV, where ε is −0.99 + 6.8i at 56° from c and 0.95 + 6.4i at 21° from a."]}, "run_times": {"this_property": ["r²SCAN single point with independent-particle optics (8 atoms, 320 k-points, 53 empty bands): 19 min on 16 vCPUs (AMD EPYC)."]}}